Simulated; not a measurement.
{"formula": "Zr7Ni3", "space_group": "P6_3mc", "property": "plasma frequency and Fermi velocity", "method": {"name": "r²SCAN", "program": "The DFT code and BoltzTraP2 26.3.1", "known_error": "In our tests on 28 metals, its plasma frequencies missed the measured ones by 13% in the median and were mostly too high, most of all in the magnets Fe and FeSn, at 1.7 and 2.6 times the measured."}, "notes": ["BoltzTraP2 interpolated the bands from 324 irreducible k-points. The sums over the Fermi surface are at 300 K, without spin–orbit coupling. The plasma frequency is Drude's, unscreened. All electrons are taken to have one mean free path λ, which isn't calculated. Correlations that make electrons heavier are left out."], "structure": {"cell": {"a": 8.946, "c": 5.649}, "sites": [["Zr", "2b", "1/3", "2/3", 0], ["Zr", "6c", 0.1313, 0.8687, 0.1664], ["Zr", "6c", 0.4577, 0.5423, 0.4728], ["Ni", "6c", 0.1878, 0.8122, 0.7348]], "relaxed_in": "r²SCAN", "starting_structure": "a calculated one from the Alexandria database"}, "values": {"plasma_frequency_eV": 1.48, "rms_fermi_velocity_1e5_m_per_s": 1.21, "resistivity_times_mean_free_path_1e-16_ohm_m2": 30.0, "lowest_plasma_frequency_eV": 1.43, "highest_plasma_frequency_eV": 1.5, "resistivity_times_mean_free_path_along_best_axis_1e-16_ohm_m2": 29.0, "resistivity_times_mean_free_path_along_worst_axis_1e-16_ohm_m2": 30.6}, "ground_state": {"method": "r²SCAN", "program": "dft", "energy_above_hull_meV_per_atom": 12, "magnetic_order": "none"}, "notes_on_the_results": {"notes": ["The plasma frequency is 1.50 eV in the ab plane and 1.43 along c, with a root mean square of 1.48. On their own k-mesh, these sums have 1.11 states per eV and atom at the Fermi level.", "The resistivity times λ is 30.6 × 10⁻¹⁶ Ω m² in the ab plane and 29.0 along c, with a harmonic mean of 30.0."]}, "run_times": {"this_property": ["r²SCAN single point with band energies, 7 runs (20 atoms, 175 k-points): from 14 s (bands at 30 k-points) to 2.4 min (bands at 320 k-points) on 16 vCPUs (AMD EPYC), summing to 9.4 min.", "BoltzTraP2, band interpolation and Boltzmann transport, 4 runs (20 atoms, 14 bands): from 3 s (30 irreducible k-points) to 5 s (144 irreducible k-points) on 4 vCPUs (Intel Xeon), summing to 15 s.", "Together these used 2.5 vCPU-hours."]}}